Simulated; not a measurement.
{"fragment": "cyclo[CH2CH2CH2CHCHCH]", "formula": "C6H9", "face": "CsCl-type RuSi(110)", "about": "Part of a network of reactions for the thermal atomic layer deposition of RuSi on itself. The slab was cut from the crystal at rev-vdW-DF2's lattice (a = 2.931 Å), and is 6.3 Å thick, with its lowest 50% of atoms held and Ru and Si outermost. In rev-vdW-DF2 it had the lowest surface energy of 8 endings of 5 low-index faces that aren't polar, each in its smallest cell, at chemical potentials midway between those of the film's equilibria with its two neighbouring solids. In rev-vdW-DF2's tests of this slab with Cl, CO and an adatom, a finer k-mesh than the energies' moved an energy of adsorption by up to 0.03 eV (1.5%), a wider cell (where the site was the same) by 0.02 eV (1.1%), and more held layers by 0.04 eV (2.2%), where the percentages are of those energies' mean size. The film is taken to be this form of the crystal, though it may grow in another, or be amorphous.", "method": "Plane-wave PAW DFT. rev-vdW-DF2 made the structures and vibrations, from starts that learned potentials proposed, and r²SCAN+rVV10, optB88-vdW and RPBE are single points on those structures. optB88-vdW is close kin to rev-vdW-DF2, so their agreement shows little, and RPBE has no dispersion, so it binds large fragments too weakly. A star marks what is adsorbed. Each fragment is alone in its cell on a clean face, where a film that grows is crowded and rough. Energies are electronic, with no zero-point energy unless they say so. The slab is Ru32Si32, with its lowest 32 atoms held, in a cell of 0.97 nm² by 25 Å, with a dipole correction. Its k-mesh is 2×2 shifted for structures and 3×3 for energies, which are extrapolated from a Gaussian smearing of 0.2 eV. Each energy had a search for lower electronic states. rev-vdW-DF2's also tested for a magnet, and the other methods have spin only where it found one. Free molecules and solids were relaxed in rev-vdW-DF2 too, in cells and meshes of their own, and each method has one cutoff for them and the slab. Atoms count as bonded within 1.22 times the sum of their covalent radii plus 0.1 Å, and hollows of different stacking aren't told apart. Wavenumbers are with the slab held still, so by the reduced mass the stretch of a bond to one of its atoms is too low, by up to about half where that atom is much the lighter.", "search": "The learned potential PET-MAD relaxed 112 starts, which were made by docking it at random sites. It then tried 96 changes to the lowest. Another learned potential relaxed 144 more starts. DFT relaxed 4 of the proposed structures.", "known_errors": ["Against 9 binding energies of H, O and small molecules on Ru, Rh and Ir, derived from measurements, the mean absolute error was 0.33 eV (29% of the mean size) in rev-vdW-DF2, 0.49 (43%) in r²SCAN+rVV10, 0.33 (29%) in optB88-vdW and 0.29 (25%) in RPBE. In rev-vdW-DF2, all of them were too strong. RPBE's error is mostly that of NH₃ and two alkanes, which it binds too weakly or not at all. In rev-vdW-DF2, 7 differences between them of over 0.2 eV (0.61 on average) were 25% off, and 100% had the right sign. So rev-vdW-DF2 missed our pass mark (0.2 eV and 25%, with differences under 50% off and 85% right in sign). Trends between faces are barely tested. No measured case had a halogen, a precursor or a large ligand, or was on Mo or a compound.", "A random 75 early fragments were searched again, about three times as hard and from another seed. In rev-vdW-DF2 that found a state over 0.1 eV lower (3% of a mean formation energy) in 6 of them, by at most 0.8 eV. The larger ones among them had had about 50 to 65 starts on PET-MAD, where later ones have 112."], "first_starts_that_became_something_else_on_PET-MAD": {"[CH]1[CH]2[CH2][CH2][CH2][CH]12*": 4}, "formation_energy_eV": {"reaction": "6 CH4(g) → cyclo[CH2CH2CH2CHCHCH]* + 7.5 H2(g)", "rev-vdW-DF2": 4.83, "r²SCAN+rVV10": 5.52, "optB88-vdW": 4.86, "RPBE": 6.97, "range": "2.14 eV, 39% of their mean size (0.69 eV without RPBE)", "signs": "agree"}, "in_rev-vdW-DF2": {"bonded": "C to 1 Ru (×3)", "bonds_to_the_slab_Å": {"C1–Ru(s)": [2.38], "C3–Ru(s)": [2.24], "C14–Ru(s)": [2.33]}, "own_bonds_Å": {"C1–C3": 1.48, "C3–C5": 1.53, "C5–C8": 1.52, "C8–C11": 1.53, "C1–C14": 1.41, "C11–C14": 1.52}, "bader_charge_e": -0.22, "bader_charges_e": {"C1": -0.12, "C3": -0.13, "C5": 0.05, "C8": 0.03, "C11": 0.04, "C14": -0.11}, "work_function_eV": {"clean": 5.14, "with_it": 4.35}, "d_band_centre_of_the_bonded_atoms_when_clean_eV": -1.33, "largest_move_of_a_slab_atom_Å": 0.2, "wavenumbers_cm-1": "65 82 101 176 197 269 301 350 456 507 537 659 788 801 824 840 890 913 948 1002 1010 1062 1087 1123 1131 1191 1236 1280 1303 1310 1335 1355 1402 1420 1433 1440 2852 2870 2890 2920 2953 2961 2988 3001 3040", "poses_and_their_eV_above_it_on_the_structures_mesh": [["C to 1 Ru (×3)", 0.0], ["C to 1 Ru (×2); C to 1 Si", 0.09], ["C to 1 Ru", 0.43]], "structure_Å": "C1 0.00 0.00 2.11; H2 -1.01 0.43 2.19; C3 1.13 0.95 2.17; H4 0.77 1.95 2.44; C5 2.23 0.51 3.14; H6 3.14 1.12 3.00; H7 1.86 0.73 4.16; C8 2.58 -0.98 3.06; H9 3.19 -1.16 2.16; H10 3.25 -1.24 3.90; C11 1.37 -1.91 3.08; H12 1.04 -2.06 4.13; H13 1.66 -2.91 2.72; C14 0.14 -1.38 2.35; H15 -0.78 -1.93 2.58; Ru(s) -0.04 -1.18 0.04; Ru(s) 1.57 1.23 -0.01"}, "run_times": ["a search for a fragment's poses with the learned potential PET-MAD (79 atoms): 336 s on 16 vCPUs (AMD EPYC).", "relaxations with a learned potential, and not DFT (79 atoms): 20 s on one shared H100.", "rev-vdW-DF2 relaxation of a slab, 5 runs (64 to 79 atoms): 22 to 125 s each on 16 vCPUs (AMD EPYC).", "rev-vdW-DF2 single point on a slab, with a search for lower electronic states, 3 runs (64 to 79 atoms): 13 to 274 s each on 16 vCPUs (AMD EPYC).", "r²SCAN+rVV10 single point on a slab, with a search for lower electronic states, 2 runs (64 to 79 atoms): 79 to 106 s each on 16 vCPUs (AMD EPYC).", "optB88-vdW single point on a slab, with a search for lower electronic states, 2 runs (64 to 79 atoms): 22 to 122 s each on 16 vCPUs (AMD EPYC, Intel Xeon).", "RPBE single point on a slab, with a search for lower electronic states, 2 runs (64 to 79 atoms): 19 to 23 s each on 16 vCPUs (AMD EPYC).", "rev-vdW-DF2 force constants of an adsorbate by finite differences in the DFT code, 3 runs (79 atoms): 285 to 443 s each on 16 vCPUs (AMD EPYC)."]}